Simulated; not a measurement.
{"what": "One Xe atom of 4 eV hits bare Pt(111), at 45° from the normal, as an ion from a plasma would", "aimed_at": "point 14 of an evenly scattered sequence, travelling at 250° from the x axis", "series": "Other records change one of the energy, the projectile, the angle, the aim and the surface.", "method": "Born–Oppenheimer dynamics on r²SCAN forces from plane-wave PAW DFT in VASP, at a cutoff of 400 eV, with the PAW files Pt and Xe_GW, the Γ point, Gaussian smearing of 0.2 eV and no dipole correction. Our script moved the atoms by velocity Verlet, with a varying time step. The slab was relaxed in r²SCAN, to forces of 0.02 eV/Å, and starts at rest, with no thermal or zero-point motion. The Xe arrives as a neutral atom with 4 eV far from the surface, and stands for an ion that has been neutralised on its way in. The atoms at the slab's back are on weak springs, with friction and a mass of at least 16 daltons, so that they take up the shock as a deep solid would. Atoms over 5.5 Å to the side of the first contact have a weaker friction, which takes up what would have spread sideways, unless the projectile has touched them or they're off their sites. Spin-polarised states are tried as atoms come loose, but only for H and for those with two or more unpaired electrons when free, and not always for fast ones, which can be taken out from 1 Å beyond a bond's length. If a trial's state is lower, and the atom or group that gains the moment is loose, that gets the difference back as motion, having been pulled back by too high a state. Otherwise the difference is lost. Whatever comes clear of the slab is taken out of the cell, and its energy is corrected for the rest of its way by calculating it and the slab apart. The run ends 60 fs after the last atom had 1 eV or was on its way out, or at a limit of time or steps. It goes on for up to 510 fs after the hardest collision while a halogen, or a projectile heavier than He, is driven in and most of the energy is potential, since it may then rebound. If a bond has changed, an atom other than H is over 2 Å from its place, or the slab has gained or lost an atom, it's then relaxed with its back held, which is a sudden quench.", "surface": "The slab was cut from the bulk crystal, with 5 atomic layers. The lowest 2 are held at the bulk's places. For this impact it was repeated sideways, to 2.33 times the area. The cell is Pt₁₄₀, over 187 Å², and 9.0 Å thick. Here only 28 atoms count as its back, and the rest are free.", "known_errors": "This is one trajectory, and no yield or mean. The first collision changes smoothly with the aim and the energy, but what leaves and what damage stays can change wholly with a shift of a few tenths of an Å, as a real surface's vibrations would bring. The surface is undamaged, where one under a plasma is soon disordered. The electrons stay in their ground state, so an ion's neutralisation energy and any heating of the electrons are left out. The usual cells' sizes and frictions were tested with the learned potential NEP89 and a ZBL repulsion, on 780 impacts of Ar at 25 to 75 eV on 13 surfaces, against cells of about 800 to 1,500 atoms, which for the amorphous ones were wider but no deeper. The projectile's fate was the same in 97%, and the energy that it kept differed by a mean 0.4% of the impact's. Where either cell lost an atom off its top, both lost as many in about 70%. The counts of broken bonds differed by 28% of their mean. In r²SCAN this method passed our check against measured scattering and trapping of noble gases on Pt and W, which doesn't test damage or sputtering. For Xe of 4 to 14 eV on Pt(111), the 89 of 96 trajectories that left at the measured angles lost a mean 47% of their energy, against 53% measured at 800 K (Rettner, Barker and Bethune, Phys. Rev. Lett. 67, 2183 (1991), read off a later replot). Their mean error was 11% of the loss, and 34% of its larger changes, of which 94% had the right sign. That met the mark that we had set beforehand. Of He atoms of 8, 15 and 25 eV on W(100), in a narrower cell of 64 atoms with the c(2×2) reconstruction, 0 of 32, 4 of 32, 9 of 32 weren't reflected, which a thin slab and a short run overstate, against 1%, 6%, 20% measured (van Gorkum and Kornelsen, Radiat. Eff. 52, 25 (1980)). That met the mark that we had set beforehand.", "depths": "Depths count down from the host's top, which is the highest atom of its own elements in the slab at rest, outside any loose molecule, and are negative above that. Bonds are judged by distance.", "first_atoms_near_the_line_of_flight_in_r²SCAN": [{"atom": "Pt", "depth_Å": 0.0, "off_the_line_by_Å": 1.31, "bonded_to": "9 Pt", "its_shortest_bond_Å": 2.77, "Bader_charge_e": -0.05}, {"atom": "Pt", "depth_Å": 0.0, "off_the_line_by_Å": 1.61, "bonded_to": "9 Pt", "its_shortest_bond_Å": 2.77, "Bader_charge_e": -0.05}, {"atom": "Pt", "depth_Å": 0.0, "off_the_line_by_Å": 1.22, "bonded_to": "9 Pt", "its_shortest_bond_Å": 2.77, "Bader_charge_e": -0.05}, {"atom": "Pt", "depth_Å": 2.33, "off_the_line_by_Å": 1.85, "bonded_to": "12 Pt", "its_shortest_bond_Å": 2.77, "Bader_charge_e": 0.04}], "outcome_in_r²SCAN": "The Xe is reflected, and keeps 2.63 eV (65.7% of its energy). Nothing else leaves within 467 fs. No bond is left broken or new.", "the_trajectory_in_r²SCAN": {"fs": 467, "steps": 83, "the_projectile's_greatest_depth_Å": -1.98, "its_closest_approaches_Å": {"Pt": 2.47}, "what_came_clear": [{"what": "Xe", "through": "the top", "clear_after_fs": 407, "kinetic_energy_far_away_eV": 2.63, "degrees_from_the_normal": 55, "turned_by_degrees": 80, "cost_of_the_rest_of_its_way_when_taken_out_eV": 0.04}], "greatest_kinetic_energy_of_one_of_the_slab's_atoms_eV": {"Pt": {"in_the_trajectory": 0.22, "from_a_head-on_collision_of_two_free_atoms": 3.85}}, "where_the_energy_is_at_the_end_eV": {"the_motion_of_all_that_left": 2.63, "the_motion_of_all_that_stayed": 0.4, "potential_energy": 0.65, "taken_up_by_friction": 0.33, "lost_by_the_total's_error": -0.01}, "some_steps": {"columns": ["fs", "the projectile's depth, Å", "its kinetic energy, eV", "its nearest atom, Å", "the slab's kinetic energy, eV", "the potential energy, eV"], "rows": [[1.3, -4.24, 4.07, "Pt 4.46", 0.0, -0.07], [27.2, -3.79, 4.1, "Pt 3.92", 0.0, -0.1], [53.6, -3.33, 4.12, "Pt 3.40", 0.0, -0.12], [80.1, -2.86, 4.03, "Pt 2.93", 0.0, -0.02], [107.4, -2.42, 3.49, "Pt 2.57", 0.02, 0.49], [137.0, -2.08, 2.52, "Pt 2.49", 0.2, 1.28], [161.0, -1.98, 2.07, "Pt 2.47", 0.45, 1.5], [173.0, -1.99, 2.03, "Pt 2.48", 0.53, 1.45], [245.0, -2.62, 2.68, "Pt 3.28", 0.42, 0.89], [305.0, -3.34, 2.76, "Pt 3.58", 0.43, 0.74], [335.0, -3.7, 2.73, "Pt 3.86", 0.63, 0.54], [407.0, -4.54, 2.67, "Pt 4.81", 0.69, 0.44], [449.0, null, null, null, 0.45, 0.63]]}}, "the_hardest_collision": {"about": "The step with the greatest force on the projectile, before anything had left. Its potential energy counts from the slab at rest and the projectile far away, and is a single point in each method on r²SCAN's structures. ", "fs": 161.0, "depth_Å": -1.98, "nearest_atom": "Pt", "distance_Å": 2.47, "r²SCAN_force_eV_per_Å": 4.0, "the_projectile's_kinetic_energy_eV": 2.07, "potential_energy_eV": {"r²SCAN": 1.5, "r²SCAN+rVV10": 1.17, "PBEsol": 0.97, "RPBE": 2.29}, "the_methods'_spread": "1.32 eV, which is 33% of the impact's energy"}, "starting_structure": {"about": "36 atoms at and beneath the first contact, relaxed in r²SCAN. All places are in Cartesian Å, with x and y from the aim, and z from the host's top. The line of flight crosses x = y = 0 at z = 2.00.", "cell": [[14.422, 2.776, 0.0], [-9.615, 11.102, 0.0], [0.0, 0.0, 23.0]], "atoms": ["Pt -1.45 2.14 0.00", "Pt -1.46 -0.64 0.00", "Pt 0.95 -2.03 0.00", "Pt 3.35 2.14 0.00", "Pt -3.86 0.75 0.00", "Pt 3.35 4.91 0.00", "Pt -3.86 3.53 0.00", "Pt 0.95 6.30 0.00", "Pt 3.35 -3.41 0.00", "Pt 5.76 0.75 0.00", "Pt 0.95 0.75 0.00", "Pt 0.95 3.53 0.00", "Pt 3.35 -0.64 0.00", "Pt -1.45 4.91 0.00", "Pt -1.45 -3.41 0.00", "Pt -3.86 -2.03 0.00", "Pt 0.15 2.14 -2.33", "Pt 0.15 -0.63 -2.33", "Pt 2.55 0.75 -2.33", "Pt -2.25 0.75 -2.33", "Pt 2.55 3.53 -2.33", "Pt -2.26 3.53 -2.33", "Pt 2.55 -2.02 -2.33", "Pt 0.15 4.92 -2.33", "Pt -2.25 -2.02 -2.33", "Pt 0.15 -3.41 -2.33", "Pt 4.96 2.14 -2.33", "Pt 4.96 -0.63 -2.33", "Pt -4.66 2.14 -2.33", "Pt -4.66 -0.64 -2.33", "Pt -0.65 0.76 -4.62", "Pt 1.75 2.14 -4.62", "Pt 1.75 -0.63 -4.62", "Pt -0.65 3.53 -4.62", "Pt -0.65 -2.02 -4.62", "Pt -3.05 2.14 -4.62"]}, "run_times": ["r²SCAN relaxation in VASP (140 atoms): 4,048 s on 32 vCPUs (AMD EPYC).", "single points of a free atom or molecule in VASP, in several spin states (r²SCAN) (1 atoms): 139 s on 16 vCPUs (AMD EPYC).", "a leg of a r²SCAN trajectory in VASP (141 atoms): 11,066 s on 32 vCPUs (AMD EPYC).", "single points in VASP (r²SCAN, r²SCAN+rVV10, PBEsol, RPBE), 2 runs (140 to 141 atoms): 1,139 to 1,266 s each on 32 vCPUs (Intel Xeon).", "single points of a free atom or molecule in VASP, in several spin states (r²SCAN, r²SCAN+rVV10, PBEsol, RPBE) (1 atoms): 111 s on 16 vCPUs (AMD EPYC).", "r²SCAN single point in VASP, with Bader's charges by critic2 (140 atoms): 1,088 s on 32 vCPUs (Intel Xeon)."]}